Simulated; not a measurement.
{"formula": "Sc6WO12", "space_group": "R-3", "property": "thermal expansion", "method": {"name": "the quasi-harmonic approximation to first order (Grüneisen's relation), by finite displacements in r²SCAN", "program": "The DFT code for the forces and stresses, with our own scripts for the phonons and their sums", "known_error": "In our test of r²SCAN on 31 insulators without moments, mostly simple and all bonded in three dimensions, the mean coefficient near 300 K was typically 9% from the measured one, and nine in ten were within 20%, while the seven whose axes were compared, all uniaxial, were typically 1 × 10⁻⁶/K off along an axis and 4 at worst, which a crystal that expands more may exceed."}, "notes": ["The phonons are frozen waves at one special wavevector, in a supercell of 38 atoms, with the crystal pulled and pushed by up to 0.8%.", "The modes and the stiffness are kept as at 0 K, so above 300 K a real crystal's coefficient usually rises further than these do.", "The full quasi-harmonic approximation, which lets the crystal soften as it swells and here, as a simplification, takes each frequency as a straight line in the strain, tends to overshoot in insulators.", "The listed modes are at the volume of 0 K, and their Grüneisen parameters are for pressure from all sides. A single mode's is less sure than a group's, above all at a low frequency.", "Left out are defects, melting and other changes of phase, and any anharmonicity beyond the modes' shift with strain.", "A mean coefficient is over the directions, and at one temperature unless a range is named. The bulk moduli are Reuss's bound. Those at 0 and 300 K are the static lattice's at those temperatures' volumes, so they have only the softening that comes from swelling. The modes are grouped by frequency, and their Grüneisen parameters are weighted by heat capacity. Those, the thermal pressures and any compliances are at the volume of 0 K with zero-point motion, and the mean coefficient is the thermal pressure over three times the modulus there.", "Wavevectors q are in the reciprocal axes of the conventional cell.", "The values leave out spin–orbit coupling.", "The remaining notes are on the crystal's structure and ground state.", "In a wide-gap oxide of Ti, V, Nb, Ta, Mo or W, the gap in r²SCAN is typically 0 to 15% below the measured edge of absorption, by our tests."], "values": {"mean_linear_expansion_at_300_K_1e-6_per_K": 7.2, "expansion_by_axis_at_300_K_1e-6_per_K": {"a": 6.6, "b": 6.6, "c": 8.3}, "thermal_pressure_by_axis_at_300_K_MPa_per_K": {"a": 3.6, "b": 3.6, "c": 4.2}, "compliances_at_0_K_per_TPa": {"S11 + S12": 3.14, "S13": -1.15, "S33": 3.98}, "mean_linear_expansion_by_temperature_1e-6_per_K": {"100 K": 2.4, "200 K": 5.5, "300 K": 7.2, "400 K": 8.0, "500 K": 8.4, "700 K": 8.9, "1000 K": 9.1, "1300 K": 9.2}, "mean_linear_expansion_from_300_to_1000_K_1e-6_per_K": 8.6, "fully_quasi_harmonic_expansion_at_300_K_1e-6_per_K": 7.3, "mean_gruneisen_parameter_at_300_K": 1.38, "mean_frequency_by_third_of_the_modes_cm-1": {"lowest": 181, "middle": 356, "highest": 583}, "gruneisen_parameter_by_third_of_the_modes": {"lowest": 1.3, "middle": 1.6, "highest": 1.3}, "part_of_mean_expansion_by_third_of_the_modes_1e-6_per_K": {"lowest": 2.8, "middle": 2.8, "highest": 1.6}, "thermal_pressure_at_300_K_MPa_per_K": 3.8, "zero_point_swelling_percent_of_volume": 0.74, "volume_at_300_K_Å3_per_atom": 11.45, "density_at_300_K_g_per_cm3": 4.93, "static_bulk_modulus_GPa": 181, "bulk_modulus_at_0_K_GPa": 176, "bulk_modulus_at_300_K_GPa": 174, "heat_capacity_at_constant_pressure_at_300_K_J_per_K_mol_atoms": 19.0, "specific_heat_at_300_K_J_per_g_K": 0.56, "calculated_wavevectors": [{"at": "q = (1/2, 0, 1/2)", "modes_as_cm-1_and_gruneisen_parameter": [[91, 1.0], [101, 0.7], [112, 1.6], [122, 0.8], [125, 0.7], [143, 1.9], [154, 0.7], [154, 0.8], [158, 2.4], [178, 0.54], [185, 1.36], [197, 1.38], [201, 1.28], [234, 2.19], [235, 1.71], [251, 1.54], [254, 1.57], [266, 1.68], [274, 1.1], [282, 1.93], [284, 1.78], [292, 2.22], [302, 2.3], [321, 1.64], [328, 1.75], [341, 1.16], [347, 1.21], [354, 1.55], [354, 1.2], [358, 1.34], [373, 1.47], [376, 1.27], [392, 1.08], [398, 1.44], [411, 1.47], [412, 1.64], [420, 1.22], [423, 1.48], [447, 0.91], [460, 1.13], [471, 1.25], [475, 1.28], [478, 1.32], [484, 1.84], [524, 1.34], [539, 1.22], [563, 1.45], [576, 1.61], [591, 1.38], [594, 1.2], [621, 1.3], [622, 1.27], [663, 1.35], [684, 1.04], [715, 1.11], [738, 1.06], [836, 0.93]]}]}, "measured": ["Measured: volume 11.64 Å³/atom (diffraction)."], "structure": {"cell": {"a": 9.242, "c": 8.728}, "sites": [["Sc", "18f", 0.0331, 0.2498, 0.639], ["W", "3a", 0, 0, 0], ["O", "18f", 0.0243, 0.1848, 0.8796], ["O", "18f", 0.0242, 0.2169, 0.3945]], "relaxed_in": "r²SCAN", "starting_structure": "a calculated one from the Materials Cloud three-dimensional crystals database, as copied in the data set Massive Atomic Diversity"}, "ground_state": {"method": "r²SCAN", "program": "dft", "energy_above_hull_meV_per_atom": 0, "magnetic_order": "none"}, "notes_on_the_results": {"notes": ["As a check, another set that samples the zone more coarsely (one special wavevector, in a supercell of 38 atoms) gives a mean coefficient of 7.3 × 10⁻⁶/K and a mean Grüneisen parameter of 1.40. Along an axis the two sets' coefficients differ by up to 1.2 × 10⁻⁶/K. Both sets were chosen by the learned potentials PET-OMAD and PET-MAD, which give 7.8 and 7.5 × 10⁻⁶/K for the mean coefficient, on structures that the potentials relaxed and DFT didn't.", "In the coarser set of wavevectors, the Grüneisen parameters of the groups of modes differ by up to 0.09, and their mean frequencies by up to 1%.", "No mode at these wavevectors has a negative Grüneisen parameter.", "In DFT the crystal has no imaginary mode at the wavevectors that were calculated for these numbers, near the volume that zero-point motion gives it. It is stable throughout the zone in the learned potentials PET-OMAD, PET-MAD and PET-OMat, on structures that the potentials relaxed and DFT didn't.", "A separate calculation of its harmonic spectrum, by frozen waves, found no imaginary mode at its own wavevectors."]}, "run_times": {"this_property": ["The learned potential PET-OMAD, relaxation, and quasi-harmonic phonons in supercells (19-atom unit cell): 3.8 min on 4 vCPUs (AMD EPYC).", "The learned potential PET-MAD, relaxation, and quasi-harmonic phonons in supercells (19-atom unit cell): 6.1 min on 4 vCPUs (AMD EPYC).", "The learned potential PET-OMat, relaxation, and quasi-harmonic phonons in supercells (19-atom unit cell): 3.9 min on 4 vCPUs (AMD EPYC).", "r²SCAN single point, 28 runs (19 atoms, 5×5×5 k-mesh): 16 to 24 s each on 4 vCPUs (AMD EPYC), summing to 9.1 min.", "r²SCAN single point, 164 runs (38 atoms): from 13 s to 32 s (both of those: 24 k-points) on 16 vCPUs (AMD EPYC), summing to 53 min.", "Together these used 16 vCPU-hours."]}}